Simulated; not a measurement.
{"compound": "Cu4(C6H15SSi)4", "formula": "C24H60Cu4S4Si4", "g_per_mol": 843.5, "ligands_with_charges_guessed_from_their_bond_lengths": {"C6H15SSi": "CC(C)(C)[Si](C)(C)[S-], bound by 1 S to 2 metal atoms"}, "crystal": "The start is a measured structure (at 153 K, Komuro et al., 2004, doi:10.1039/b316567a; COD 7013949). As it's used here, it's in P-1 and is made of molecules, with 2 C24H60Cu4S4Si4 in a primitive cell.", "method": "Plane-wave PAW DFT in VASP 6.6.1, at 520 eV, without spin–orbit coupling. rev-vdW-DF2 relaxed the crystal, with its cell and in its starting symmetry unless a mode at Γ proved clearly unstable, and the free molecule. r²SCAN-D4, r²SCAN+rVV10 and, in all but the dearest crystals, PBE0-D4 are single points on those structures. The compound is taken to stay this crystal and to evaporate whole: melting, other crystal forms, the loss of a ligand and decomposition weren't calculated, so a value doesn't show that it can be sublimed. Each molecule is in a cube that keeps it over 9 Å from its images, with a dipole correction. The crystal's k-mesh is 2×2×1 for its energies, in a primitive cell of 11.3×13.6×14.3 Å, and repeats over at least 10.5 Å for its relaxation. PBE0's exact exchange is cut off at 7 Å in both phases. No other size of molecule was tried in the vapour. Its vibrations weren't calculated, so it has no vapour pressure, and the crystal's stability is untested.", "known_errors": ["In a check against measurements, rev-vdW-DF2 met our marks for enthalpies and temperatures, but missed our mark for changes between like compounds. They're mostly halides, carbonyls, cyclopentadienyls and β-diketonates, with no amide or alkoxide. Some vibrations, single points and gases' shapes were redone after its first scores.", "On 69 measured crystals the enthalpy's mean error was 13% in rev-vdW-DF2, 13% in r²SCAN-D4, 19% in r²SCAN+rVV10 and 11% in PBE0-D4, with biases of +8%, +3%, +17% and +3%. Part of that is the measurements', as two of one compound differ by 13% on average, in the 39 that have several. In rev-vdW-DF2 the change between 92 like pairs was off by 14 kJ/mol (81% of its mean size), with the right sign in 40 of the 53 changes of 10 kJ/mol or more.", "On 29, the kelvins at which a measured pressure is reached were off by 8%, 12%, 8% and 12%, in that order of methods, and the pressures by a mean 1.0, 1.6, 1.0 and 1.7 powers of ten. For the 16 metal-organics, hypothetical packings included, log10 of the calculated pressure over the measured one averaged +1.2, +1.9, +0.1 and +2.4, and 9 M(acac)3's entropies of sublimation were 12 to 20% too high, which r²SCAN+rVV10's high enthalpies offset.", "Hypothetical packings were off by 24% in 25 enthalpies and 15% in 6 temperatures, in rev-vdW-DF2. The worst temperature, ZrBr4's, was off by -44%.", "A second DFT program, our DFT code, repeated 44 early crystals' static energies on the same structures. It differed by a mean 1.5% in r²SCAN+rVV10, but was always lower in rev-vdW-DF2: by 4 to 7% for compounds with carbon, and by up to 18% for halides.", "In small crystals, 680 eV (six tested) or finer grids (five) moved the static energies by 0.6% at most. Another 3 Å on the least vacuum and the mesh's least repeat (eleven) moved them by up to 0.3%, or 2% in SbI3. A larger cell for the vibrations moved six crystals' entropies by up to 1.6%, and their lowest optical modes by up to 7%, but in 39 whose first cell had forces of over 0.04 eV/Å it moved the entropy by up to 6%, and in 17 of those a low mode by 10 to 58%. ", "For a random 30 early molecules of over 35 atoms, a longer search of the gas's shapes, from another seed, gained at most 0.6 kJ/mol (0.3% of the static energy). "], "spin": {"net_unpaired_electrons": "0", "about": "No other spin of the crystal's own molecule was calculated. The monomer's spin was chosen separately."}, "sublimation": [{"change": "Cu4(C6H15SSi)4, crystal → Cu4(C6H15SSi)4, gas", "static_energy_kJ_per_mol": {"rev-vdW-DF2": 201.3, "r²SCAN-D4": 180.5, "r²SCAN+rVV10": 203.5, "PBE0-D4": 190.1, "range": "23.0 kJ/mol, 12% of their mean size"}, "enthalpy_at_298_K_kJ_per_mol_guessed_as_2RT_less": {"rev-vdW-DF2": 196.3, "r²SCAN-D4": 175.6, "r²SCAN+rVV10": 198.6, "PBE0-D4": 185.1, "range": "23.0 kJ/mol, 12% of their mean size"}}, {"change": "1/4 Cu4(C6H15SSi)4, crystal → CuC6H15SSi (the monomer), gas", "static_energy_kJ_per_mol": {"rev-vdW-DF2": 262.1, "r²SCAN-D4": 268.6, "r²SCAN+rVV10": 274.0, "PBE0-D4": 267.5, "range": "11.9 kJ/mol, 4% of their mean size"}, "enthalpy_at_298_K_kJ_per_mol_guessed_as_2RT_less": {"rev-vdW-DF2": 257.2, "r²SCAN-D4": 263.6, "r²SCAN+rVV10": 269.1, "PBE0-D4": 262.6, "range": "11.9 kJ/mol, 5% of their mean size"}}], "parts_of_the_first_static_energy_kJ_per_mol": {"parting_the_rigid_molecules_in_rev-vdW-DF2": 234.2, "their_relaxing_in_the_gas_in_rev-vdW-DF2": -32.9, "the_D4_term_of_r²SCAN-D4": 137.0, "the_D4_term_of_PBE0-D4": 225.6}, "in_rev-vdW-DF2": {"mean_bonds_Å": {"measured": {"Cu–S": 2.167, "Cu to Cu (bridged, and perhaps no bond)": 2.777}, "relaxed_crystal": {"Cu–S": 2.17, "Cu to Cu (bridged, and perhaps no bond)": 2.695}, "gas": {"Cu–S": 2.165, "Cu to Cu (bridged, and perhaps no bond)": 2.648}}, "crystal": {"density_g_per_cm3": 1.438, "short_contacts_between_molecules_Å": {"S···H": 2.78, "C···H": 2.72, "H···H": 2.24, "Cu···Cu": 2.86}, "space_group": "P-1", "hall_symbol": "-P 1", "cell_Å_and_degrees": [11.303, 13.588, 14.275, 65.859, 77.138, 87.567], "fractional_sites": "Cu 0.0911 0.1102 0.3824; Cu 0.1647 0.9370 0.5378; Cu 0.0939 0.9644 0.2756; Cu 0.2066 0.8143 0.4063; S 0.0951 0.0870 0.5421; S 0.1127 0.7954 0.2988; S 0.0775 0.1385 0.2239; S 0.2874 0.8129 0.5296; Si 0.2627 0.1716 0.5324; Si 0.2514 0.7752 0.1756; Si 0.2513 0.2066 0.1138; Si 0.2056 0.6595 0.6556; C 0.4067 0.1872 0.6613; C 0.1919 0.1194 0.7532; C 0.3391 0.9986 0.6993; C 0.1039 0.8749 0.0277; C 0.0722 0.6742 0.1286; C 0.2605 0.7535 0.9869; C 0.3726 0.4097 0.9879; C 0.1481 0.4117 0.0579; C 0.2918 0.3729 0.1779; C 0.3376 0.5525 0.5336; C 0.2525 0.4405 0.7252; C 0.4348 0.5682 0.6688; C 0.3904 0.1508 0.4338; C 0.2258 0.3175 0.4895; C 0.3225 0.6438 0.2402; C 0.3757 0.8853 0.1097; C 0.3821 0.1345 0.1684; C 0.2435 0.1885 0.9913; C 0.0503 0.6285 0.6446; C 0.1992 0.6738 0.7819; C 0.3001 0.1154 0.6684; C 0.1673 0.7694 0.0755; C 0.2658 0.3572 0.0836; C 0.3135 0.5508 0.6444; H 0.4284 0.1591 0.7399; H 0.4897 0.1835 0.6056; H 0.3840 0.2725 0.6381; H 0.1575 0.2010 0.7332; H 0.1153 0.0640 0.7664; H 0.2200 0.0948 0.8288; H 0.2646 0.9435 0.7077; H 0.4179 0.9917 0.6412; H 0.3655 0.9693 0.7759; H 0.0341 0.8889 0.0879; H 0.1691 0.9456 0.9882; H 0.0589 0.8718 0.9674; H 0.0027 0.6833 0.1919; H 0.0256 0.6695 0.0700; H 0.1138 0.5963 0.1630; H 0.2138 0.7491 0.9285; H 0.3291 0.8215 0.9447; H 0.3083 0.6782 0.0165; H 0.4595 0.3740 0.0039; H 0.3585 0.4020 0.9172; H 0.3835 0.4970 0.9683; H 0.1588 0.4995 0.0358; H 0.0705 0.3788 0.1261; H 0.1240 0.4013 0.9915; H 0.3803 0.3423 0.1943; H 0.2948 0.4599 0.1615; H 0.2208 0.3318 0.2502; H 0.3934 0.4845 0.5307; H 0.2528 0.5443 0.5105; H 0.3874 0.6279 0.4737; H 0.2226 0.4377 0.8053; H 0.1726 0.4198 0.7031; H 0.3171 0.3760 0.7296; H 0.4970 0.5050 0.6626; H 0.4802 0.6471 0.6130; H 0.4230 0.5642 0.7491; H 0.3883 0.0665 0.4422; H 0.3827 0.2040 0.3532; H 0.4798 0.1693 0.4435; H 0.3052 0.3684 0.4790; H 0.1982 0.3470 0.4137; H 0.1502 0.3286 0.5477; H 0.2542 0.5763 0.2876; H 0.3855 0.6222 0.1813; H 0.3751 0.6517 0.2934; H 0.4200 0.8917 0.1686; H 0.4458 0.8662 0.0530; H 0.3425 0.9649 0.0666; H 0.3766 0.0491 0.1811; H 0.4694 0.1716 0.1134; H 0.3829 0.1364 0.2445; H 0.1751 0.2385 0.9516; H 0.3320 0.2096 0.9342; H 0.2175 0.1036 0.0119; H 0.9920 0.6966 0.6411; H 0.0533 0.6150 0.5729; H 0.0072 0.5557 0.7138; H 0.2890 0.7007 0.7835; H 0.1340 0.7343 0.7892; H 0.1704 0.5969 0.8512"}, "gas": {"Cu4(C6H15SSi)4": {"search": "The learned potential OrbMol-v2 relaxed 40 shaken starts, with any groups turned, and no other isomer tried. DFT relaxed the shape that it has in the crystal's start, and the potential's lowest. The first ended lower, by 0.6 kJ/mol.", "ligand_atoms_at_bonding_distance": "Cu has 2 S (×4)", "dipole_D": 2.72, "structure_Å": "Cu -1.479 1.452 -0.702; Cu -0.413 -0.866 -1.405; Cu 0.622 1.870 0.882; Cu 1.613 -0.487 0.194; S -1.450 0.549 -2.669; S 2.696 1.353 0.535; S -1.404 2.595 1.134; S 0.592 -2.358 -0.197; Si -3.380 -0.459 -2.893; Si 3.511 1.026 2.540; Si -2.227 1.273 2.672; Si 1.940 -3.223 -1.693; C -4.640 -2.116 -4.786; C -3.048 -0.409 -5.711; C -2.167 -2.439 -4.531; C 2.306 3.284 3.781; C 4.403 3.720 2.479; C 4.517 2.533 4.686; C -4.729 0.751 3.849; C -4.436 3.045 2.874; C -4.742 1.068 1.365; C 4.189 -3.014 0.034; C 4.304 -4.745 -1.774; C 2.832 -5.111 0.227; C -3.717 -1.654 -1.479; C -4.709 0.870 -2.928; C 5.197 0.235 2.274; C 2.425 -0.137 3.547; C -1.803 -0.532 2.365; C -1.474 1.829 4.304; C 2.582 -1.917 -2.885; C 0.928 -4.495 -2.640; C -3.297 -1.397 -4.559; C 3.685 2.724 3.404; C -4.121 1.552 2.683; C 3.381 -4.058 -0.750; H -4.618 -2.653 -5.753; H -4.848 -2.861 -4.002; H -5.487 -1.411 -4.823; H -3.855 0.336 -5.795; H -2.097 0.132 -5.585; H -2.999 -0.955 -6.671; H -1.182 -1.964 -4.388; H -2.309 -3.179 -3.726; H -2.138 -2.992 -5.488; H 1.649 3.397 2.901; H 1.788 2.640 4.511; H 2.415 4.283 4.242; H 3.826 3.911 1.560; H 4.539 4.686 2.999; H 5.403 3.362 2.182; H 4.605 3.496 5.222; H 4.051 1.815 5.382; H 5.539 2.184 4.468; H -4.535 -0.330 3.756; H -4.345 1.086 4.826; H -5.826 0.887 3.864; H -5.530 3.198 2.901; H -4.031 3.655 2.052; H -4.025 3.435 3.820; H -4.605 -0.017 1.224; H -5.830 1.266 1.361; H -4.305 1.585 0.494; H 5.028 -3.503 0.564; H 4.618 -2.240 -0.623; H 3.567 -2.507 0.791; H 3.776 -5.520 -2.353; H 4.741 -4.025 -2.484; H 5.142 -5.240 -1.250; H 3.666 -5.597 0.766; H 2.164 -4.660 0.978; H 2.271 -5.904 -0.294; H -2.968 -2.459 -1.428; H -3.703 -1.119 -0.518; H -4.714 -2.114 -1.592; H -5.702 0.435 -3.127; H -4.756 1.386 -1.956; H -4.503 1.628 -3.699; H 5.869 0.897 1.705; H 5.679 0.001 3.237; H 5.093 -0.704 1.709; H 2.372 -1.128 3.068; H 2.837 -0.273 4.561; H 1.397 0.244 3.643; H -0.711 -0.679 2.358; H -2.224 -1.169 3.162; H -2.185 -0.893 1.398; H -1.649 2.900 4.489; H -1.895 1.258 5.148; H -0.386 1.667 4.298; H 1.744 -1.431 -3.412; H 3.151 -1.129 -2.368; H 3.237 -2.376 -3.645; H 0.477 -5.240 -1.966; H 0.112 -3.997 -3.185; H 1.549 -5.030 -3.377"}, "CuC6H15SSi (the monomer)": {"search": "The learned potential OrbMol-v2 relaxed 32 shaken starts, with its groups turned and its ligands swung about the metal. DFT relaxed the shape that it has in the crystal's start, and the potential's lowest. The second ended lower, by 7.1 kJ/mol.", "net_unpaired_electrons": 0, "ligand_atoms_at_bonding_distance": "Cu has 1 S", "dipole_D": 4.34, "structure_Å": "Cu 1.350 0.146 -0.955; S -0.098 1.653 -1.061; Si -1.127 0.198 0.157; C 1.145 -1.652 0.375; C 0.715 -0.160 2.342; C -0.817 -2.081 1.833; C -2.246 1.126 1.356; C -2.197 -0.914 -0.929; C 0.048 -0.964 1.216; H 2.064 -0.994 0.152; H 1.660 -2.435 0.967; H 0.766 -2.150 -0.535; H 1.398 -0.802 2.929; H 1.299 0.688 1.947; H -0.034 0.246 3.039; H -1.652 -1.665 2.418; H -1.240 -2.748 1.066; H -0.210 -2.701 2.519; H -1.674 1.824 1.984; H -2.974 1.720 0.780; H -2.812 0.445 2.012; H -2.879 -1.544 -0.334; H -2.807 -0.286 -1.596; H -1.591 -1.573 -1.571"}}}, "run_times": ["r²SCAN single point on a molecule, to choose its spin, in VASP (96 atoms): 130 s on 32 vCPUs (Intel Xeon).", "rev-vdW-DF2 relaxation of a crystal and its cell in VASP (192 atoms): 3,984 s on 16 vCPUs (AMD EPYC).", "single points on a crystal, up to r²SCAN+rVV10, in VASP (192 atoms): 2,279 s on 16 vCPUs (AMD EPYC).", "single points on a crystal, up to PBE0, in VASP (192 atoms): 10,197 s on 32 vCPUs (AMD EPYC).", "rev-vdW-DF2 single point on a molecule in its crystal's shape, in VASP (96 atoms): 449 s on 32 vCPUs (Intel Xeon).", "a search of a molecule's shapes, with the learned potential OrbMol-v2, 3 runs (24 to 96 atoms): 85 to 415 s each on 8 vCPUs (AMD EPYC, Intel Xeon).", "rev-vdW-DF2 relaxation of a molecule in VASP, 2 runs (96 atoms): 1,676 to 2,464 s each on 32 vCPUs (AMD EPYC).", "single points on a molecule, up to r²SCAN+rVV10, in VASP (96 atoms): 1,568 s on 32 vCPUs (AMD EPYC).", "single points on a molecule, up to PBE0, in VASP (96 atoms): 1,212 s on 32 vCPUs (AMD EPYC).", "r²SCAN single point on a molecule, to choose its spin, in VASP, 2 runs (24 atoms): 55 to 79 s each on 16 vCPUs (AMD EPYC).", "rev-vdW-DF2 relaxation of a molecule in VASP, 2 runs (24 atoms): 242 to 286 s each on 16 vCPUs (AMD EPYC, Intel Xeon).", "single points on a molecule, up to r²SCAN+rVV10, in VASP (24 atoms): 246 s on 16 vCPUs (AMD EPYC).", "single points on a molecule, up to PBE0, in VASP (24 atoms): 121 s on 16 vCPUs (AMD EPYC)."]}